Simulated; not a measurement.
{"material": "amorphous Al₂O₃", "defect": "interstitial Ag", "method": "These results are calculated by density functional theory, in the hybrid HSE06 unless a key names another functional. The film is modelled by 6 periodic cells, with no surface, which were chosen from 8 for a low energy and a wide gap. First the learned potential PET-MAD-S 1.6 quenched them from the melt at about 60 K/ps, with springs to keep hot anions from pairing. r²SCAN then aged each by keeping whichever of over 100 local disturbances lowered it, and r²SCAN+rVV10 relaxed it to zero stress. Plain r²SCAN then relaxed its atoms once more. Each site is a random hollow of a cell. The film only relaxes about the defect, and isn't melted or annealed with it, so an impurity that was there during growth may be bonded otherwise. The search can move the defect by a bond or more, and to another place at each charge. Our plane-wave PAW DFT code relaxed each charge at fixed volume and spin, first in r²SCAN (500 eV) from distorted starts and from the neighbouring charges' structures, and then in HSE06 (450 eV) from the best of those, and at some sites also from the bond that two holes make in the cell with nothing added, at the k-point (¼, ¼, ¼), with Γ too for the band edges. Spin–orbit coupling and zero-point motion are left out. Charged cells have Kumagai and Oba's correction, and vertical levels that of Gake et al., both in our own code, with the film's dielectric constants from perturbation theory in r²SCAN, at Γ in one to three of its cells. A carrier that is trapped away from the defect gets a point charge of its own, even in a neutral cell. Where such a neutral has one pair and no spin, the defect's point charge is shifted by the dipole of the ions' moves. With a distant carrier the correction is rough, and can be off by more than the error stated below.", "known_error": "In our tests, mostly on vacancies, H and main-group guests in oxides and nitrides, a site's thermodynamic level in HSE06 moved by 0.05 eV in VASP at the same structures (root mean square), by 0.2 in a cell four times as large, and by 0.2 with 60% more starts, which moved a mean of six sites by 0.1. Most hardly moved, and a few by 1 eV or more. Those starts moved HSE06's vertical levels by 0.4 eV, and formation energies in both HSE06 and r²SCAN by 0.2, apart from two sites in Si₃N₄. Where we compared them, HSE06's gaps of such cells lay from about 1.5 eV under measured ones (SiO₂ and AlN) to about 1 over (Nb₂O₅), so whether a level near an edge is in a real film's gap isn't settled.", "check_against_measurements": "In HSE06, eleven vertical levels in amorphous oxides were 0.9 eV from measured absorption, photoemission and detrapping energies (root mean square), which misses our bar of 0.6, though an absorption also has the attraction that these leave out. The error in a change was 1.2 eV, against 2.1 for predicting none. HSE06's thermodynamic levels in two silicate glasses failed against redox potentials in melts: under 80% of pairs were in order, and changes were worse than predicting none. A melt compensates each charge and these cells don't, and the errors follow the defect's charge, by about 1 eV for each unit.", "definitions": "A level is the Fermi level at which two relaxed charges are equal in energy, whatever barrier lies between them. A vertical level keeps the atoms of its first charge, and has no attraction between electron and hole. Each method's edges are its own highest filled and lowest empty levels of the same cell with nothing added. They can be tail states, and they and the film's own traps can lie on the miscoordinated atoms that a fast quench leaves. U is the level at which a charge gains an electron less that at which it loses one. It is given only at sites where every carrier is on or beside the defect, and the spin on the Ag changes in both steps with no bond between anions made or broken, so its mean needn't be the difference of the mean levels. A carrier counts as spread if under about half of it lies in a sphere of 15 atoms' volume. So small a cell can't hold a shallow, hydrogen-like state. A state with no unpaired electron is spin-restricted. Each method has its own state of each charge, which is the lowest that it found before any correction, except that one with a spread carrier has to be 0.7 eV lower to count, and one with a carrier trapped elsewhere 0.5 eV. Charges that weren't tried can be lower, as the film itself can trap further carriers. A bond is any contact within 0.45 Å of the covalent radii's sum that no third atom bridges at over 80°. But two cations, or two anions, that have two N or O neighbours in common count as bonded only if they share a filled orbital near the gap. Formation energies have the Fermi level at the method's own valence edge, and exchange atoms with fcc Ag. They leave out what the glass itself gained, where undoing the defect shows a gain. If the Ag held all the change, its formal valence would be the charge. An atom's spin or share is that in its Voronoi cell. Where a state lists contacts between the film's cations, two that have an N or O neighbour in common appear only if they share a filled orbital near the gap. A real bond can be missing from that list.", "charges_tried": ["+3", "+2", "+1", "0", "−1"], "site": "2 of 6", "place_angstrom": [5.61, 9.73, 2.84], "the_host_cells_atoms_by_number_of_bonds_in_r2scan": {"Al": {"4": 15, "5": 23, "6": 6}, "O": {"3": 53, "4": 13}}, "structure_before_relaxing_made_from_the_r2scan_host": {"lattice_angstrom": [[10.613, 0.201, -0.081], [0.205, 10.437, 0.081], [-0.082, 0.079, 10.507]], "positions_angstrom": {"Al1": [0.09, 1.56, 0.84], "Al2": [10.36, 4.73, 2.03], "Al3": [6.08, 9.12, 5.41], "Al4": [9.08, 7.19, 0.72], "Al5": [10.92, 10.19, 6.19], "Al6": [1.1, 4.56, 4.69], "Al7": [6.62, 8.23, 0.24], "Al8": [9.06, 8.56, 5.36], "Al9": [1.17, 6.33, 0.69], "Al10": [4.14, 3.89, 6.07], "Al11": [7.08, 5.2, 1.77], "Al12": [8.58, 2.74, 2.85], "Al13": [2.58, 0.48, 10.49], "Al14": [9.51, 4.34, 10.03], "Al15": [2.22, 7.5, 3.26], "Al16": [2.23, 0.08, 2.8], "Al17": [2.49, 2.92, 2.47], "Al18": [5.13, 1.25, 6.06], "Al19": [7.21, 7.86, 8.08], "Al20": [0.53, 5.56, 7.91], "Al21": [8.42, 10.6, 7.16], "Al22": [1.73, 3.21, 9.79], "Al23": [7.7, 0.56, 4.2], "Al24": [4.94, 3.39, 0.65], "Al25": [4.23, 6.46, 1.15], "Al26": [4.42, 6.78, 4.52], "Al27": [8.57, 10.39, 1.24], "Al28": [3.4, 0.84, 7.99], "Al29": [3.11, 9.39, 5.75], "Al30": [7.22, 7.48, 3.51], "Al31": [3.38, 5.25, 9.05], "Al32": [4.31, 8.61, 8.99], "Al33": [5.32, 0.55, 1.58], "Al34": [9.28, 2.84, 5.79], "Al35": [1.35, 7.0, 5.89], "Al36": [0.6, 8.96, 0.97], "Al37": [8.89, 1.88, 8.99], "Al38": [0.77, 8.59, 8.83], "Al39": [8.07, 4.79, 7.88], "Al40": [5.87, 0.5, 9.29], "Al41": [1.98, 2.05, 5.36], "Al42": [5.67, 2.74, 3.42], "Al43": [5.21, 6.2, 7.2], "Al44": [8.29, 5.3, 4.63], "O45": [8.32, 8.74, 7.01], "O46": [2.55, 9.13, 3.89], "O47": [5.61, 7.96, 4.1], "O48": [4.9, 7.86, 0.37], "O49": [7.68, 9.16, 4.2], "O50": [2.32, 1.61, 3.64], "O51": [1.3, 4.11, 2.92], "O52": [4.42, 4.56, 7.69], "O53": [2.65, 3.84, 5.13], "O54": [8.09, 3.51, 9.12], "O55": [4.93, 5.49, 5.53], "O56": [3.56, 0.18, 1.6], "O57": [6.92, 5.65, 3.52], "O58": [7.93, 7.68, 9.81], "O59": [6.89, 6.04, 7.9], "O60": [4.64, 10.19, 5.4], "O61": [0.76, 0.08, 1.77], "O62": [8.58, 7.0, 4.72], "O63": [9.1, 1.82, 7.19], "O64": [3.36, 1.94, 6.51], "O65": [9.35, 4.43, 3.54], "O66": [6.83, 9.94, 0.89], "O67": [7.57, 0.63, 8.7], "O68": [8.4, 4.39, 6.17], "O69": [5.33, 2.82, 5.15], "O70": [6.1, 9.01, 8.99], "O71": [10.71, 7.76, 10.08], "O72": [4.14, 6.87, 8.51], "O73": [3.13, 7.54, 5.64], "O74": [3.75, 6.57, 2.88], "O75": [10.49, 2.8, 9.6], "O76": [10.85, 8.54, 5.49], "O77": [1.85, 2.16, 0.93], "O78": [9.48, 8.92, 1.32], "O79": [8.15, 2.31, 4.53], "O80": [1.4, 6.33, 4.22], "O81": [1.78, 4.55, 8.55], "O82": [2.77, 6.14, 10.64], "O83": [0.5, 5.4, 6.19], "O84": [0.35, 2.83, 5.37], "O85": [1.73, 7.82, 1.67], "O86": [5.88, 7.9, 6.69], "O87": [1.59, 0.27, 5.76], "O88": [7.36, 7.29, 1.71], "O89": [10.36, 6.49, 1.81], "O90": [0.6, 4.6, 0.35], "O91": [8.48, 0.91, 2.59], "O92": [5.16, 1.19, 7.84], "O93": [9.6, 5.42, 8.55], "O94": [9.32, 0.88, 0.03], "O95": [9.36, 10.47, 5.44], "O96": [4.26, 3.12, 2.33], "O97": [1.21, 7.22, 7.77], "O98": [6.96, 3.41, 2.33], "O99": [9.81, 3.02, 1.61], "O100": [6.74, 0.37, 5.86], "O101": [2.28, 1.61, 9.1], "O102": [5.49, 5.13, 0.93], "O103": [5.94, 1.0, 3.18], "O104": [5.6, 1.76, 0.26], "O105": [8.56, 5.19, 0.74], "O106": [3.3, 9.5, 7.62], "O107": [3.5, 3.78, 10.14], "O108": [4.25, 10.33, 9.73], "O109": [1.6, 9.6, 10.1], "O110": [10.49, 9.99, 7.86], "Ag111": [5.61, 9.73, 2.84]}}, "gap_in_hse06_ev": 5.55, "gap_in_r2scan_ev": 4.45, "levels": [{"charges": "+3/+2", "above_valence_edge_in_hse06_ev": -0.38, "below_conduction_edge_in_hse06_ev": 5.94, "above_valence_edge_in_r2scan_ev": -0.9, "notes_on_hse06": ["Here it lies below the valence edge, so charge +3 is at best metastable.", "Here a carrier lies mainly on the film's atoms beyond the defect's first neighbours at charge +3 and +2, in a trap that the film has anyway or that the defect made."]}, {"charges": "+2/+1", "above_valence_edge_in_hse06_ev": 0.46, "below_conduction_edge_in_hse06_ev": 5.09, "above_valence_edge_in_r2scan_ev": -0.25, "notes_on_hse06": ["Here a carrier lies mainly on the film's atoms beyond the defect's first neighbours at charge +2, in a trap that the film has anyway or that the defect made."]}, {"charges": "+1/0", "above_valence_edge_in_hse06_ev": 4.58, "below_conduction_edge_in_hse06_ev": 0.97, "above_valence_edge_in_r2scan_ev": 3.68}, {"charges": "0/−1", "above_valence_edge_in_hse06_ev": 4.3, "below_conduction_edge_in_hse06_ev": 1.26, "above_valence_edge_in_r2scan_ev": 3.37}, {"charges": "+1/−1", "above_valence_edge_in_hse06_ev": 4.44, "below_conduction_edge_in_hse06_ev": 1.11, "above_valence_edge_in_r2scan_ev": 3.53}], "vertical_levels": [{"from_charge": "+1", "to_charge": "+2", "above_valence_edge_in_hse06_ev": -0.87, "below_conduction_edge_in_hse06_ev": 6.42, "notes_on_hse06": ["Here it lies within the valence band."]}, {"from_charge": "0", "to_charge": "+1", "above_valence_edge_in_hse06_ev": 3.12, "below_conduction_edge_in_hse06_ev": 2.44}, {"from_charge": "0", "to_charge": "−1", "above_valence_edge_in_hse06_ev": 5.88, "below_conduction_edge_in_hse06_ev": -0.33, "notes_on_hse06": ["Here it lies within the conduction band."]}, {"from_charge": "−1", "to_charge": "0", "above_valence_edge_in_hse06_ev": 2.85, "below_conduction_edge_in_hse06_ev": 2.71}], "u_by_charge_in_hse06_ev": {"0": -0.29}, "states_in_hse06": [{"charge": "+3", "unpaired_electrons": 0, "carriers": "some trapped elsewhere in the film", "formation_energy_in_r2scan_ev": 1.45, "correction_included_in_hse06_ev": 2.86, "bonds_of_the_added_Ag": "O at 2.23, O at 2.27, O at 2.45, O at 2.50, O at 2.55, Al at 2.63 Å", "new_bonds_between_anions": ["O70–O86 at 1.45 Å"], "trapped_pairs": [{"what": "two holes, in a new bond", "mainly_on": [{"atom": "O70", "from_the_added_atom_angstrom": 5.2, "bonds": "O at 1.45, Al at 1.83, Al at 1.86 Å"}, {"atom": "O86", "from_the_added_atom_angstrom": 4.4, "bonds": "O at 1.45, Al at 1.86, Al at 2.12 Å"}]}], "other_minima": [{"uncorrected_energy_over_this_in_hse06_ev": 0.11, "unpaired_electrons": 2}], "unpaired_electrons_tried_in_either_method": [0, 2], "starts": {"HSE06": 3, "r²SCAN": 20}, "largest_force_ev_per_angstrom": 0.019, "relaxed_positions_of_atoms_that_moved_over_0.15_angstrom": {"Al7": [6.64, 8.26, 0.54], "Al13": [2.72, 0.29, 10.38], "Al19": [7.51, 7.69, 8.21], "Al26": [4.29, 6.71, 4.6], "Al30": [7.25, 7.4, 3.64], "Al32": [4.23, 8.56, 8.86], "Al33": [5.4, 0.73, 1.56], "Al40": [5.85, 0.88, 9.27], "Al43": [5.19, 6.04, 7.31], "O47": [5.64, 7.83, 4.35], "O58": [7.82, 7.85, 9.92], "O61": [0.78, 0.08, 1.62], "O70": [5.92, 8.61, 8.1], "O86": [5.71, 8.03, 6.78], "O99": [9.74, 3.08, 1.49], "O108": [4.52, 10.23, 9.67], "O109": [1.77, 9.43, 10.03], "Ag111": [4.73, 8.88, 2.61]}}, {"charge": "+2", "unpaired_electrons": 1, "carriers": "some trapped elsewhere in the film", "lowest_of_the_charges_tried_at_fermi_levels": "below 0.46 eV", "formation_energy_in_r2scan_ev": 0.55, "correction_included_in_hse06_ev": 1.33, "bonds_of_the_added_Ag": "O at 2.24, O at 2.24, O at 2.37, O at 2.50, Al at 2.56 Å", "atoms_with_most_spin": [{"atom": "O89", "spin": 0.57, "from_the_added_atom_angstrom": 5.8, "bonds": "Al at 1.82, Al at 1.88, Al at 1.91 Å"}, {"atom": "O90", "spin": 0.38, "from_the_added_atom_angstrom": 6.4, "bonds": "Al at 1.81, Al at 1.87, Al at 1.88 Å"}], "other_minima": [{"uncorrected_energy_over_this_in_hse06_ev": 3.35, "unpaired_electrons": 1}], "unpaired_electrons_tried_in_either_method": [1], "starts": {"HSE06": 3, "r²SCAN": 13}, "largest_force_ev_per_angstrom": 0.022, "relaxed_positions_of_atoms_that_moved_over_0.15_angstrom": {"Al3": [6.18, 9.11, 5.61], "Al13": [2.63, 0.23, 10.36], "Al16": [2.2, 0.21, 2.71], "Al22": [1.84, 3.1, 9.75], "Al29": [3.09, 9.46, 5.61], "Al32": [4.46, 8.62, 8.42], "Al33": [5.39, 0.68, 1.5], "O45": [8.09, 8.73, 6.88], "O46": [2.58, 9.24, 3.78], "O47": [5.74, 7.81, 4.39], "O48": [5.03, 7.85, 0.77], "O56": [3.55, 0.3, 1.48], "O73": [3.04, 7.59, 5.5], "O77": [1.79, 2.37, 0.97], "O81": [1.74, 4.57, 8.7], "O86": [5.58, 8.01, 6.95], "O90": [0.42, 4.81, 0.49], "O106": [3.24, 9.54, 7.44], "O108": [4.26, 10.18, 9.57], "O110": [10.36, 9.89, 7.83], "Ag111": [4.81, 8.95, 2.71]}}, {"charge": "+1", "unpaired_electrons": 0, "carriers": "on or beside the defect", "lowest_of_the_charges_tried_at_fermi_levels": "above 0.46 eV and below 4.44 eV", "formation_energy_in_r2scan_ev": 0.29, "correction_included_in_hse06_ev": 0.53, "bonds_of_the_added_Ag": "O at 2.24, O at 2.24, O at 2.35, O at 2.50, Al at 2.56 Å", "unpaired_electrons_tried_in_either_method": [0, 2], "starts": {"HSE06": 1, "r²SCAN": 12}, "largest_force_ev_per_angstrom": 0.037, "relaxed_positions_of_atoms_that_moved_over_0.15_angstrom": {"Al3": [6.16, 9.11, 5.59], "Al13": [2.6, 0.38, 10.37], "Al32": [4.45, 8.63, 8.44], "O45": [8.12, 8.73, 6.92], "O47": [5.71, 7.8, 4.39], "O48": [5.03, 7.82, 0.75], "O86": [5.6, 8.03, 6.96], "O106": [3.24, 9.56, 7.46], "O108": [4.23, 10.22, 9.59], "Ag111": [4.79, 8.92, 2.68]}}, {"charge": "0", "unpaired_electrons": 1, "carriers": "on or beside the defect", "formation_energy_in_r2scan_ev": 3.97, "bonds_of_the_added_Ag": "O at 2.34, O at 2.35, Al at 2.44, O at 2.52, O at 2.54 Å", "atoms_with_most_spin": [{"atom": "Ag111", "spin": 0.34}, {"atom": "Al33", "spin": 0.18, "from_the_added_atom_angstrom": 2.4, "bonds": "O at 1.80, O at 1.82, O at 1.92, O at 1.94, Ag at 2.44 Å"}], "other_minima": [{"uncorrected_energy_over_this_in_hse06_ev": 0.2, "unpaired_electrons": 1}], "unpaired_electrons_tried_in_either_method": [1], "starts": {"HSE06": 2, "r²SCAN": 13}, "largest_force_ev_per_angstrom": 0.033, "relaxed_positions_of_atoms_that_moved_over_0.15_angstrom": {"Al3": [6.15, 9.1, 5.61], "Al13": [2.6, 0.32, 10.37], "Al26": [4.36, 6.71, 4.65], "Al32": [4.45, 8.61, 8.48], "O45": [8.11, 8.73, 6.9], "O47": [5.74, 7.75, 4.48], "O48": [5.05, 7.71, 0.56], "O55": [4.86, 5.46, 5.67], "O56": [3.44, 0.38, 1.48], "O66": [6.94, 10.03, 0.73], "O77": [1.75, 2.29, 0.97], "O86": [5.59, 8.02, 6.99], "O106": [3.23, 9.55, 7.48], "O108": [4.23, 10.18, 9.6], "O110": [10.38, 9.89, 7.82], "Ag111": [4.84, 8.82, 2.6]}}, {"charge": "−1", "unpaired_electrons": 0, "carriers": "on or beside the defect", "lowest_of_the_charges_tried_at_fermi_levels": "above 4.44 eV", "formation_energy_in_r2scan_ev": 7.35, "correction_included_in_hse06_ev": -0.05, "bonds_of_the_added_Ag": "O at 2.30, Al at 2.39, O at 2.44, Al at 2.58 Å", "unpaired_electrons_tried_in_either_method": [0], "starts": {"HSE06": 1, "r²SCAN": 12}, "largest_force_ev_per_angstrom": 0.021, "relaxed_positions_of_atoms_that_moved_over_0.15_angstrom": {"Al1": [0.13, 1.7, 0.64], "Al4": [8.94, 7.21, 0.87], "Al5": [10.94, 10.02, 6.21], "Al8": [8.96, 8.55, 5.48], "Al9": [1.4, 6.41, 0.43], "Al10": [4.2, 4.11, 5.87], "Al13": [2.59, 0.2, 10.54], "Al15": [0.75, 7.4, 3.22], "Al16": [1.7, -0.23, 3.49], "Al21": [8.3, 10.69, 7.12], "Al22": [1.91, 3.07, 9.68], "Al25": [4.33, 6.32, 1.09], "Al26": [4.08, 6.89, 4.29], "Al29": [3.26, 9.39, 5.89], "Al31": [3.49, 5.2, 8.93], "Al32": [4.16, 8.62, 9.16], "Al36": [0.55, 8.9, 1.2], "Al37": [8.79, 2.0, 8.98], "Al38": [1.1, 8.51, 8.85], "Al43": [5.2, 6.36, 7.08], "O45": [8.35, 8.84, 7.15], "O46": [0.5, 9.19, 3.14], "O50": [2.02, 1.56, 3.56], "O52": [4.45, 4.62, 7.52], "O55": [4.78, 5.72, 5.41], "O56": [3.68, 0.45, 1.46], "O61": [0.97, 0.09, 0.81], "O62": [8.46, 6.99, 4.88], "O64": [3.23, 1.7, 6.48], "O71": [10.84, 7.91, 10.11], "O74": [4.0, 6.17, 2.74], "O75": [10.5, 2.97, 9.52], "O76": [10.75, 8.36, 5.56], "O77": [1.76, 2.51, 0.88], "O78": [9.38, 8.97, 1.16], "O82": [2.92, 6.0, 10.51], "O85": [1.66, 7.54, 1.72], "O87": [1.54, 0.0, 5.4], "O89": [10.03, 6.69, 2.33], "O90": [0.41, 4.97, 0.49], "O94": [9.19, 1.11, 0.03], "O97": [1.3, 7.07, 7.81], "O101": [2.19, 1.4, 9.15], "O102": [5.61, 5.03, 0.77], "O104": [5.82, 1.83, 0.22], "O105": [8.59, 5.29, 0.85], "O107": [3.67, 3.64, 9.9], "O108": [4.37, 10.46, 9.7], "O109": [2.47, 8.95, 9.89], "O110": [10.95, 9.97, 7.9], "Ag111": [3.76, 8.95, 2.77]}}]}